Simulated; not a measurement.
{"series": "exchange with a surface group, as the crystal changes (reaction: N₂H₄(g) + H* → N₂H₃* + H₂(g); face: (0001); cover of the other sites: H; other atom's group: H)", "what_changes": "the crystal", "about": "These values are gathered from the members' own records, and the series may have further members that aren't given here. A pair of members is compared in the methods that have both. The methods disagree on it if two put it in opposite orders, each by more than any stated margin, and it's otherwise too close to tell if one is within that margin. Signs are counted likewise. A percentage is null where the mean size is within the margin. Agreement between methods doesn't show that they're right.", "quantities": [{"quantity": "the barrier from the lowest earlier minimum on the surface to the saddle, in eV", "methods_and_checks": ["Plane-wave PAW DFT on slabs in the DFT code, with no zero-point terms. A learned potential proposed the structures, r²SCAN+rVV10 converged them, and any other method is a single point on those. This sort of step hasn't been checked against measurements. Where 17 of our saddles' energies from the gas were set against experiments, mostly for small molecules on silicon and metals, r²SCAN+rVV10 was off by 0.38 eV on average (70% of their mean size), and too low in 16. On the same structures the error was 0.30 eV (55%) in rev-vdW-DF2, 0.28 eV (51%) in RPBE. RPBE has no dispersion term, so can put a state that dispersion binds, as it does a large adsorbed molecule, far too high. The methods' agreement is therefore also counted without it."], "members": [{"member": "GaN, at a surface Ga atom, with one top atom in four uncovered", "note": "Its own record lists a doubt. Its barrier is out of a deeper well, in which a bond has already changed.", "r²SCAN+rVV10": 1.79, "HSE06-D3(BJ)": 1.87, "rev-vdW-DF2": 1.61, "RPBE": 1.52, "ωB97M-V": 2.03}, {"member": "InN, at a surface In atom, with one top atom in four uncovered", "note": "Its own record lists a doubt. In its lowest product a covering atom has changed its site.", "r²SCAN+rVV10": 0.86, "HSE06-D3(BJ)": 0.94, "rev-vdW-DF2": 0.79, "RPBE": 0.79, "ωB97M-V": 0.98}], "agreement": {"margin": 0.03, "all methods but RPBE": {"on_each_member's_sign": {"agree": 2, "disagree": 0}, "on_each_pair's_order": {"agree": 1, "disagree": 0}}, "all methods": {"on_each_member's_sign": {"agree": 2, "disagree": 0}, "on_each_pair's_order": {"agree": 1, "disagree": 0}}, "HSE06-D3(BJ) against r²SCAN+rVV10": {"on_each_member's_sign": {"agree": 2, "disagree": 0}, "on_each_pair's_order": {"agree": 1, "disagree": 0}, "mean_difference": 0.08, "mean_absolute_difference_as_percent_of_the_mean_size": 6.0, "mean_absolute_difference_in_changes_between_members_as_percent_of_their_mean_size": 0.0}, "rev-vdW-DF2 against r²SCAN+rVV10": {"on_each_member's_sign": {"agree": 2, "disagree": 0}, "on_each_pair's_order": {"agree": 1, "disagree": 0}, "mean_difference": -0.125, "mean_absolute_difference_as_percent_of_the_mean_size": 9.4, "mean_absolute_difference_in_changes_between_members_as_percent_of_their_mean_size": 11.8}, "ωB97M-V against r²SCAN+rVV10": {"on_each_member's_sign": {"agree": 2, "disagree": 0}, "on_each_pair's_order": {"agree": 1, "disagree": 0}, "mean_difference": 0.18, "mean_absolute_difference_as_percent_of_the_mean_size": 13.6, "mean_absolute_difference_in_changes_between_members_as_percent_of_their_mean_size": 12.9}, "RPBE against r²SCAN+rVV10": {"on_each_member's_sign": {"agree": 2, "disagree": 0}, "on_each_pair's_order": {"agree": 1, "disagree": 0}, "mean_difference": -0.17, "mean_absolute_difference_as_percent_of_the_mean_size": 12.8, "mean_absolute_difference_in_changes_between_members_as_percent_of_their_mean_size": 21.5}}}, {"quantity": "the largest rise on the whole way from the reactants to the products, any desorption included, in eV", "methods_and_checks": ["Plane-wave PAW DFT on slabs in the DFT code, with no zero-point terms. A learned potential proposed the structures, r²SCAN+rVV10 converged them, and any other method is a single point on those. This sort of step hasn't been checked against measurements. Where 17 of our saddles' energies from the gas were set against experiments, mostly for small molecules on silicon and metals, r²SCAN+rVV10 was off by 0.38 eV on average (70% of their mean size), and too low in 16. On the same structures the error was 0.30 eV (55%) in rev-vdW-DF2, 0.28 eV (51%) in RPBE. RPBE has no dispersion term, so can put a state that dispersion binds, as it does a large adsorbed molecule, far too high. The methods' agreement is therefore also counted without it."], "members": [{"member": "GaN, at a surface Ga atom, with one top atom in four uncovered", "note": "Its own record lists a doubt. Its barrier is out of a deeper well, in which a bond has already changed.", "r²SCAN+rVV10": 1.79, "HSE06-D3(BJ)": 1.87, "rev-vdW-DF2": 1.61, "RPBE": 1.52, "ωB97M-V": 2.03}, {"member": "InN, at a surface In atom, with one top atom in four uncovered", "note": "Its own record lists a doubt. In its lowest product a covering atom has changed its site.", "r²SCAN+rVV10": 0.89, "HSE06-D3(BJ)": 1.04, "rev-vdW-DF2": 0.79, "RPBE": 0.79, "ωB97M-V": 1.01}], "agreement": {"margin": 0.03, "all methods but RPBE": {"on_each_member's_sign": {"agree": 2, "disagree": 0}, "on_each_pair's_order": {"agree": 1, "disagree": 0}}, "all methods": {"on_each_member's_sign": {"agree": 2, "disagree": 0}, "on_each_pair's_order": {"agree": 1, "disagree": 0}}, "HSE06-D3(BJ) against r²SCAN+rVV10": {"on_each_member's_sign": {"agree": 2, "disagree": 0}, "on_each_pair's_order": {"agree": 1, "disagree": 0}, "mean_difference": 0.115, "mean_absolute_difference_as_percent_of_the_mean_size": 8.6, "mean_absolute_difference_in_changes_between_members_as_percent_of_their_mean_size": 7.8}, "rev-vdW-DF2 against r²SCAN+rVV10": {"on_each_member's_sign": {"agree": 2, "disagree": 0}, "on_each_pair's_order": {"agree": 1, "disagree": 0}, "mean_difference": -0.14, "mean_absolute_difference_as_percent_of_the_mean_size": 10.4, "mean_absolute_difference_in_changes_between_members_as_percent_of_their_mean_size": 8.9}, "ωB97M-V against r²SCAN+rVV10": {"on_each_member's_sign": {"agree": 2, "disagree": 0}, "on_each_pair's_order": {"agree": 1, "disagree": 0}, "mean_difference": 0.18, "mean_absolute_difference_as_percent_of_the_mean_size": 13.4, "mean_absolute_difference_in_changes_between_members_as_percent_of_their_mean_size": 13.3}, "RPBE against r²SCAN+rVV10": {"on_each_member's_sign": {"agree": 2, "disagree": 0}, "on_each_pair's_order": {"agree": 1, "disagree": 0}, "mean_difference": -0.185, "mean_absolute_difference_as_percent_of_the_mean_size": 13.8, "mean_absolute_difference_in_changes_between_members_as_percent_of_their_mean_size": 18.9}}}, {"quantity": "the saddle's energy from the gas, in eV", "methods_and_checks": ["Plane-wave PAW DFT on slabs in the DFT code, with no zero-point terms. A learned potential proposed the structures, r²SCAN+rVV10 converged them, and any other method is a single point on those. This sort of step hasn't been checked against measurements. Where 17 of our saddles' energies from the gas were set against experiments, mostly for small molecules on silicon and metals, r²SCAN+rVV10 was off by 0.38 eV on average (70% of their mean size), and too low in 16. On the same structures the error was 0.30 eV (55%) in rev-vdW-DF2, 0.28 eV (51%) in RPBE. RPBE has no dispersion term, so can put a state that dispersion binds, as it does a large adsorbed molecule, far too high. The methods' agreement is therefore also counted without it."], "members": [{"member": "GaN, at a surface Ga atom, with one top atom in four uncovered", "note": "Its own record lists a doubt. Its barrier is out of a deeper well, in which a bond has already changed.", "r²SCAN+rVV10": -0.57, "HSE06-D3(BJ)": -0.44, "rev-vdW-DF2": -0.46, "RPBE": 0.33, "ωB97M-V": -0.32}, {"member": "InN, at a surface In atom, with one top atom in four uncovered", "note": "Its own record lists a doubt. In its lowest product a covering atom has changed its site.", "r²SCAN+rVV10": -1.12, "HSE06-D3(BJ)": -1.01, "rev-vdW-DF2": -0.92, "RPBE": -0.18, "ωB97M-V": -1.02}], "agreement": {"margin": 0.03, "all methods but RPBE": {"on_each_member's_sign": {"agree": 2, "disagree": 0}, "on_each_pair's_order": {"agree": 1, "disagree": 0}}, "all methods": {"on_each_member's_sign": {"agree": 1, "disagree": 1}, "on_each_pair's_order": {"agree": 1, "disagree": 0}}, "HSE06-D3(BJ) against r²SCAN+rVV10": {"on_each_member's_sign": {"agree": 2, "disagree": 0}, "on_each_pair's_order": {"agree": 1, "disagree": 0}, "mean_difference": 0.12, "mean_absolute_difference_as_percent_of_the_mean_size": 14.2, "mean_absolute_difference_in_changes_between_members_as_percent_of_their_mean_size": 3.6}, "rev-vdW-DF2 against r²SCAN+rVV10": {"on_each_member's_sign": {"agree": 2, "disagree": 0}, "on_each_pair's_order": {"agree": 1, "disagree": 0}, "mean_difference": 0.155, "mean_absolute_difference_as_percent_of_the_mean_size": 18.3, "mean_absolute_difference_in_changes_between_members_as_percent_of_their_mean_size": 16.4}, "ωB97M-V against r²SCAN+rVV10": {"on_each_member's_sign": {"agree": 2, "disagree": 0}, "on_each_pair's_order": {"agree": 1, "disagree": 0}, "mean_difference": 0.175, "mean_absolute_difference_as_percent_of_the_mean_size": 20.7, "mean_absolute_difference_in_changes_between_members_as_percent_of_their_mean_size": 27.3}, "RPBE against r²SCAN+rVV10": {"on_each_member's_sign": {"agree": 1, "disagree": 1}, "on_each_pair's_order": {"agree": 1, "disagree": 0}, "mean_difference": 0.92, "mean_absolute_difference_as_percent_of_the_mean_size": 108.9, "mean_absolute_difference_in_changes_between_members_as_percent_of_their_mean_size": 7.3}}}, {"quantity": "the adsorption energy, in eV", "methods_and_checks": ["Plane-wave PAW DFT on slabs in the DFT code, with no zero-point terms. A learned potential proposed the structures, r²SCAN+rVV10 converged them, and any other method is a single point on those. This sort of step hasn't been checked against measurements. Where 17 of our saddles' energies from the gas were set against experiments, mostly for small molecules on silicon and metals, r²SCAN+rVV10 was off by 0.38 eV on average (70% of their mean size), and too low in 16. On the same structures the error was 0.30 eV (55%) in rev-vdW-DF2, 0.28 eV (51%) in RPBE. RPBE has no dispersion term, so can put a state that dispersion binds, as it does a large adsorbed molecule, far too high. The methods' agreement is therefore also counted without it."], "members": [{"member": "GaN, at a surface Ga atom, with one top atom in four uncovered", "note": "Its own record lists a doubt. Its barrier is out of a deeper well, in which a bond has already changed.", "r²SCAN+rVV10": -1.92, "HSE06-D3(BJ)": -1.92, "rev-vdW-DF2": -1.69, "RPBE": -0.98, "ωB97M-V": -1.91}, {"member": "InN, at a surface In atom, with one top atom in four uncovered", "note": "Its own record lists a doubt. In its adsorbed state a bond of the surface's own has already changed. In its lowest product a covering atom has changed its site.", "r²SCAN+rVV10": -1.98, "HSE06-D3(BJ)": -1.94, "rev-vdW-DF2": -1.71, "RPBE": -0.97, "ωB97M-V": -2.0}], "agreement": {"margin": 0.03, "all methods but RPBE": {"on_each_member's_sign": {"agree": 2, "disagree": 0}, "on_each_pair's_order": {"agree": 0, "disagree": 0, "too_close_to_tell": 1}}, "all methods": {"on_each_member's_sign": {"agree": 2, "disagree": 0}, "on_each_pair's_order": {"agree": 0, "disagree": 0, "too_close_to_tell": 1}}, "HSE06-D3(BJ) against r²SCAN+rVV10": {"on_each_member's_sign": {"agree": 2, "disagree": 0}, "on_each_pair's_order": {"agree": 0, "disagree": 0, "too_close_to_tell": 1}, "mean_difference": 0.02, "mean_absolute_difference_as_percent_of_the_mean_size": 1.0, "mean_absolute_difference_in_changes_between_members_as_percent_of_their_mean_size": 66.7}, "rev-vdW-DF2 against r²SCAN+rVV10": {"on_each_member's_sign": {"agree": 2, "disagree": 0}, "on_each_pair's_order": {"agree": 0, "disagree": 0, "too_close_to_tell": 1}, "mean_difference": 0.25, "mean_absolute_difference_as_percent_of_the_mean_size": 12.8, "mean_absolute_difference_in_changes_between_members_as_percent_of_their_mean_size": 66.7}, "ωB97M-V against r²SCAN+rVV10": {"on_each_member's_sign": {"agree": 2, "disagree": 0}, "on_each_pair's_order": {"agree": 1, "disagree": 0}, "mean_difference": -0.005, "mean_absolute_difference_as_percent_of_the_mean_size": 0.8, "mean_absolute_difference_in_changes_between_members_as_percent_of_their_mean_size": 50.0}, "RPBE against r²SCAN+rVV10": {"on_each_member's_sign": {"agree": 2, "disagree": 0}, "on_each_pair's_order": {"agree": 0, "disagree": 0, "too_close_to_tell": 1}, "mean_difference": 0.975, "mean_absolute_difference_as_percent_of_the_mean_size": 50.0, "mean_absolute_difference_in_changes_between_members_as_percent_of_their_mean_size": 116.7}}}, {"quantity": "the reaction energy, in eV", "methods_and_checks": ["Plane-wave PAW DFT on slabs in the DFT code, with no zero-point terms. A learned potential proposed the structures, r²SCAN+rVV10 converged them, and any other method is a single point on those. This sort of step hasn't been checked against measurements. Where 17 of our saddles' energies from the gas were set against experiments, mostly for small molecules on silicon and metals, r²SCAN+rVV10 was off by 0.38 eV on average (70% of their mean size), and too low in 16. On the same structures the error was 0.30 eV (55%) in rev-vdW-DF2, 0.28 eV (51%) in RPBE. RPBE has no dispersion term, so can put a state that dispersion binds, as it does a large adsorbed molecule, far too high. The methods' agreement is therefore also counted without it."], "members": [{"member": "GaN, at a surface Ga atom, with one top atom in four uncovered", "note": "Its own record lists a doubt. Its barrier is out of a deeper well, in which a bond has already changed.", "r²SCAN+rVV10": -1.34, "HSE06-D3(BJ)": -1.24, "rev-vdW-DF2": -1.19, "RPBE": -0.57, "ωB97M-V": -1.3}, {"member": "InN, at a surface In atom, with one top atom in four uncovered", "note": "Its own record lists a doubt. In its lowest product a covering atom has changed its site.", "r²SCAN+rVV10": -1.45, "HSE06-D3(BJ)": -1.27, "rev-vdW-DF2": -1.27, "RPBE": -0.69, "ωB97M-V": -1.37}], "agreement": {"margin": 0.03, "all methods but RPBE": {"on_each_member's_sign": {"agree": 2, "disagree": 0}, "on_each_pair's_order": {"agree": 0, "disagree": 0, "too_close_to_tell": 1}}, "all methods": {"on_each_member's_sign": {"agree": 2, "disagree": 0}, "on_each_pair's_order": {"agree": 0, "disagree": 0, "too_close_to_tell": 1}}, "HSE06-D3(BJ) against r²SCAN+rVV10": {"on_each_member's_sign": {"agree": 2, "disagree": 0}, "on_each_pair's_order": {"agree": 0, "disagree": 0, "too_close_to_tell": 1}, "mean_difference": 0.14, "mean_absolute_difference_as_percent_of_the_mean_size": 10.0, "mean_absolute_difference_in_changes_between_members_as_percent_of_their_mean_size": 72.7}, "rev-vdW-DF2 against r²SCAN+rVV10": {"on_each_member's_sign": {"agree": 2, "disagree": 0}, "on_each_pair's_order": {"agree": 1, "disagree": 0}, "mean_difference": 0.165, "mean_absolute_difference_as_percent_of_the_mean_size": 11.8, "mean_absolute_difference_in_changes_between_members_as_percent_of_their_mean_size": 27.3}, "ωB97M-V against r²SCAN+rVV10": {"on_each_member's_sign": {"agree": 2, "disagree": 0}, "on_each_pair's_order": {"agree": 1, "disagree": 0}, "mean_difference": 0.06, "mean_absolute_difference_as_percent_of_the_mean_size": 4.3, "mean_absolute_difference_in_changes_between_members_as_percent_of_their_mean_size": 36.4}, "RPBE against r²SCAN+rVV10": {"on_each_member's_sign": {"agree": 2, "disagree": 0}, "on_each_pair's_order": {"agree": 1, "disagree": 0}, "mean_difference": 0.765, "mean_absolute_difference_as_percent_of_the_mean_size": 54.8, "mean_absolute_difference_in_changes_between_members_as_percent_of_their_mean_size": 9.1}}}]}